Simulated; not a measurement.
{"formula": "Bi3SbTe6", "space_group": "R-3m", "property": "point defect", "of": {"defect": "Sb vacancy"}, "method": {"name": "HSE06 supercell at one k-point, with the atoms relaxed from where r²SCAN+rVV10 left them after a search in PBEsol, and corrected for its size, with r²SCAN+rVV10's changes of energy in a larger supercell of 120 atoms", "program": "VASP 6.6.1, with our DFT code for the band gap and the permittivities, our DFT code for the step to the valence-band top and the gap's change on relaxing, and pydefect 0.10.1 for the correction", "known_error": "This sort of defect wasn't checked systematically, but donors' levels deeper than 0.1 eV were 0.3 eV from measured ones on average, and anion vacancies' 0.5 eV; those tests had no larger supercell and no relaxation in the hybrid. Any check of this hybrid's levels against measurement, here or in the notes, used r²SCAN's step from the supercell's highest filled level to the valence-band top. None was repeated with the hybrid's own step, which is used here. That step is calculated in our DFT code, and is taken to be the same in VASP."}, "notes": ["Charges from +3 to −3 were calculated, in a supercell of 60 atoms whose images lie 11.6 Å apart. There, at one mean-value k-point, away from Γ, VASP relaxed 32 defect structures with PBEsol, and then, with r²SCAN+rVV10, the best at each charge that the defect held. A relaxation stops, often at its first step in the second functional, once it is predicted to gain under 4 meV more in the first or 8 meV in the second, and that gain is counted. One that runs out of steps may have up to 50 meV left. The size correction (after Kumagai and Oba) uses a static permittivity of 25 to 124 by axis.", "At the higher charges, the vacancy's holes can bond the anions around it in many ways. So further starting structures brought those anions together, or moved one towards the empty site. The most promising new structures, if any, were also relaxed in r²SCAN+rVV10, and count where it finds them clearly lower. A still lower one isn't ruled out.", "The remaining notes are on the crystal's structure and ground state.", "The ground state's band edges weren't searched for again with spin–orbit coupling, so its gap with that may be too wide. The ground state's two gaps alone don't show whether spin–orbit coupling has inverted the bands.", "Without spin–orbit coupling, the gap in r²SCAN+rVV10 of a compound of Pb, Bi or Po can be far wider than the real one, as it is in PbTe and Bi₂Te₃.", "With spin–orbit coupling a gap in r²SCAN+rVV10 is usually too narrow, unless the bands are inverted, so it needn't be nearer the real one than the gap without."], "caution": "Some of these results are doubtful; see the notes after them.", "structure": {"cell": {"a": 8.737, "c": 31.327}, "sites": [["Bi", "18h", 0.1659, 0.8341, 0.7316], ["Sb", "6c", 0, 0, 0.3972], ["Te", "3a", 0, 0, 0], ["Te", "6c", 0, 0, 0.2126], ["Te", "9e", 0.5, 0, 0], ["Te", "18h", 0.162, 0.838, 0.5481]], "relaxed_in": "r²SCAN+rVV10", "starting_structure": "an ordered model of a disordered alloy, made by putting other elements into a structure from the Materials Project or the Crystallography Open Database and relaxing it with the learned potential PET-OMat"}, "values": {"host_band_gap_eV": 0.74, "stable_charges": [1, -3], "transition_levels": [{"charges": "+1/-3", "above_valence_band_eV": 0.29, "below_conduction_band_eV": 0.45}]}, "ground_state": {"method": "r²SCAN+rVV10", "program": "our DFT code", "energy_above_hull_meV_per_atom": 0, "magnetic_order": "none"}, "notes_on_the_results": {"notes": ["VASP then relaxed the perfect cell and six of the defect's structures in HSE06, on the same lattice but without dispersion forces. The perfect cell's atoms moved by up to 0.05 Å, which gained 0.07 eV, and the defect's structures were given the same moves beforehand. The valence-band top is the perfect cell's highest level, moved by HSE06's own step from its k-point to the true top. The gap of 0.74 eV is HSE06's by our DFT code on r²SCAN's structure, plus the 0.03 eV by which relaxing widened it in the crystal's own cell. These values leave out spin–orbit coupling, which narrows the ground state's gap by 0.41 eV. The step from the perfect cell's highest filled level to the valence-band top is 0.36 eV, by two HSE06 runs in our DFT code: the relaxed perfect supercell at its one k-point, and the crystal's own cell on a k-mesh, with its atoms given that part of the supercell's moves which keeps the crystal's symmetry. Having only one k-point shifts that level, usually downwards through the exact exchange, and counting the step from it cancels that error.", "A hybrid can put a charge's structures and spins in another order than r²SCAN+rVV10 does, and tends to favour bonds between anions. So any other one that r²SCAN+rVV10 had relaxed was to be repeated too, if by r²SCAN+rVV10's differences of energy it would come within 0.5 eV of being stable in HSE06, or within 0.8 eV where it has more such bonds than r²SCAN+rVV10's choice. That added one relaxation, at a charge of −1, but that changes none of the stable states. These states were compared only in the first supercell.", "With r²SCAN+rVV10, VASP also relaxed the states that are stable or nearly so in a larger supercell, of 120 atoms whose images lie 16.9 Å apart, and corrected them likewise. That changed their energies by −0.01 eV at +2, −0.09 eV at +1, −0.06 eV at 0, −0.04 eV at −1 and +0.11 eV at −3. HSE06 wasn't run in that cell, and its energies at those charges are given the same changes.", "As the Fermi level rises through the gap, the defect's charge goes from +1 to −3. (+1/−3) lies 0.29 eV above the valence-band top and 0.45 eV below the conduction-band bottom. It takes more than one electron at once (negative U), and there the charge 0 lies 0.45 eV higher by a hydrogen-like estimate, −1 lies 0.52 eV higher and −2 lies 0.28 eV higher by a hydrogen-like estimate.", "Counting from the valence-band top, the study from r²SCAN+rVV10's energies, in HSE06's gap of 0.71 eV on r²SCAN's structure, has (+1/−3) at 0.18 eV.", "At a charge of −3, its 6 nearest Te (at first 2.96 to 3.21 Å away) move about 0.1 Å outwards. At a charge of +1, one Te atom nearby moves 2.8 Å, into the empty site, and then has 4 Te at 2.89 to 3.23 Å.", "At a charge of +3 it can rearrange, but the best such structure that was found misses being stable by 0.09 eV where it comes nearest: one Te atom nearby moves 3.4 Å, into the empty site, and then has 5 Te at 2.85 to 3.28 Å.", "The defect's own relaxation in HSE06 gained 0.04 eV at +3, 0.03 eV at +2, 0.04 eV at +1, 0.06 eV at 0, 0.05 eV at −1 and 0.03 eV at −3.", "At a charge of +1 it has in effect become Te on Sb's site beside a vacancy of Te. No barrier to that change was calculated, so a plain vacancy may persist, with other levels. Only the nearest neighbours are listed, so longer bonds may be left out."]}, "run_times": {"this_property": ["Our DFT code, r²SCAN single point (20 atoms, 16 k-points): 9 s on 4 vCPUs (AMD EPYC).", "Our DFT code, r²SCAN single point (20 atoms, 108 k-points): 12 s on 16 vCPUs (AMD EPYC).", "Our DFT code, r²SCAN single point with band energies, 2 runs (20 atoms, 36 k-points): 12 s (bands at 14 k-points) and 15 s (bands at 39 k-points) on 16 vCPUs (AMD EPYC).", "Our DFT code, r²SCAN single point with band energies (20 atoms, 36 k-points, bands at 4 k-points): 22 s on 4 vCPUs (AMD EPYC).", "Our DFT code, HSE06 single point with band energies (20 atoms, 25 k-points, bands at 5 k-points): 4.0 min on 32 vCPUs (AMD EPYC).", "Our DFT code, r²SCAN DFPT Γ-point phonons, permittivity and Born charges with their ground state (20 atoms, 108 k-points, further k-points of its own for the field's response): 15 min on 16 vCPUs (Intel Xeon).", "pydefect, finite-size charge corrections, 47 runs: 2 to 5 s each on 4 vCPUs, summing to 2.1 min.", "Our DFT code, HSE06 single point of the perfect supercell for the step to the valence-band top (60 atoms, 1 k-point): 21 s on 16 vCPUs (Intel Xeon).", "Our DFT code, HSE06 single point with band edges, on the relaxed atoms, for the step to the valence-band top (20 atoms, 48 k-points): 36 s on 16 vCPUs (Intel Xeon).", "Our DFT code, HSE06 single point with band edges for the step to the valence-band top (20 atoms, 48 k-points): 1.8 min on 16 vCPUs (Intel Xeon).", "Its runs, timed or not, include those on the perfect crystal, and the semilocal search for the defect's structures."]}}